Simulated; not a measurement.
{"formula": "K2CdZr3S8", "space_group": "R3m", "property": "band gap", "method": {"name": "HSE06, without phonons or spin–orbit coupling, but for the values that name the coupling", "program": "dft", "known_error": "In our tests on 150 semiconductors to which it gave 1 to 4 eV, HSE06 missed the measured gap by 0.3 eV on average, and was up to about 1 eV too narrow in ionic ones."}, "notes": ["Coordinates of k are in the reciprocal axes of the conventional cell."], "values": {"band_gap_eV": 1.99, "gap_type": "indirect", "valence_top_at": "zone-boundary point k = (0.5, 0, 0.5)", "conduction_bottom_at": "Γ", "least_direct_gap_eV": 2.2, "least_direct_gap_at": "Γ", "band_gap_with_spin_orbit_eV": 1.99}, "structure": {"cell": {"a": 7.51, "c": 23.481}, "sites": [["K", "3a", 0, 0, 0], ["K", "3a", 0, 0, 0.3489], ["Cd", "3a", 0, 0, 0.5067], ["Zr", "9b", 0.1644, 0.8356, 0.831], ["S", "3a", 0, 0, 0.2231], ["S", "3a", 0, 0, 0.7688], ["S", "9b", 0.161, 0.839, 0.1041], ["S", "9b", 0.1764, 0.8236, 0.5611]], "relaxed_in": "r²SCAN+rVV10", "starting_structure": "a calculated one from the Alexandria database"}, "ground_state": {"method": "r²SCAN+rVV10", "program": "dft", "energy_above_hull_meV_per_atom": 18, "band_gap_eV": 1.44, "magnetic_order": "none"}, "notes_on_the_results": {"notes": ["Spin–orbit coupling doesn't change the gap in r²SCAN on this structure, and so is taken not to change HSE06's."]}, "run_times": {"this_property": ["HSE06 single point with band energies (14 atoms, 50 k-points, bands at 3 k-points): 30 s on 16 vCPUs (AMD EPYC).", "r²SCAN single point, 2 runs (14 atoms): 8 s (25 k-points) and 18 s (100 k-points) on 4 vCPUs (Intel Xeon).", "r²SCAN single point with band energies, 2 runs (14 atoms, 25 k-points): 14 s (bands at 19 k-points) and 18 s (bands at 40 k-points) on 4 vCPUs (Intel Xeon).", "r²SCAN+SOC single point with band energies (14 atoms, 25 k-points, with a search for the band edges over many further k-points): 38 s on 16 vCPUs (Intel Xeon).", "Together these used 22 vCPU-minutes.", "Of these, the runs added for a study of the band edges with spin–orbit coupling (methods run: r²SCAN, r²SCAN+SOC) used 14 vCPU-minutes.", "A calculation may also rest on runs that weren't added for it."]}}